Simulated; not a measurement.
{"film": "amorphous InGaZnO₄", "defect": "an oxygen vacancy", "method": "Plane-wave PAW DFT in VASP 6.6.1, with the potentials In_d, Ga_d_GW, Zn, O and H, at 450 eV, in a periodic amorphous cell of about 72 metal atoms, made self-consistent at the one k-point (¼, ¼, ¼). Each run begins with a rough one in PBEsol, which in a charged cell gives a BRMIX warning, as it starts from neutral atoms. Every run is a single point at a structure that r²SCAN relaxed in our DFT code, in a cell that a learned potential had quenched. A defect's structure is a minimum from a search about one site. It needn't be the lowest there, nor its charge the stable one. The cell has one defect for about 100 O, and a uniform background cancels any charge. Its O are matched to the perfect film's by the least movement, which also names any vacant site, and a distance from the defect is from the nearest of that site and its H. r²SCAN and LAK are meta-GGAs, and HSE06 is a screened hybrid. A quadrupole coupling, as NMR sees it, is C_Q = eQV_zz/h, where V_zz is the largest principal value in size of the electric field gradient at the nucleus, with the atoms at rest and no spin. η is that tensor's asymmetry, from 0 to 1, and near 1 the sign of C_Q means little. Q is 2.85783 for ²H, −25.58 for ¹⁷O, 772 for ¹¹⁵In, 107 for ⁷¹Ga and 122 for ⁶⁷Zn, in mb (Pyykkö, Mol. Phys. 116, 1328, 2018), the last good to 8%. The cores are frozen, so their polarisation is left out. The atoms described are any H, any hydroxyl's O, the nearest metal to any H on metal and, where electrons are trapped, the nearby metal or pair of metals whose spheres gain most s electrons in r²SCAN. Beside an H, those must also match the metals that hold the electrons in our DFT code. If that leaves no O or no metal, the most changed one is added, which is that within 4 Å whose 1s level the defect moves most, up or down. In, Ga and Zn count as bonded to O within 2.65, 2.35 and 2.5 Å, and to H within 2.45, 2.2 and 2.25, and H to O within 1.3.", "film's_making": "The film is modelled by 8 cubic, periodic and stoichiometric cells of 168 atoms, with no surface and no hydrogen of their own. A learned potential cooled each from a melt, at 10 K/ps from 1,900 to 700 K, at no pressure. r²SCAN relaxed the cells to zero pressure, though a cube keeps a shear stress of about 1 GPa, and aged them: it put a vacancy (neutral, and +2) or a proton at each O, or a hydride beside each metal atom, relaxed, undid that and relaxed again, and kept any form that was over 0.04 eV lower with no O–O or metal–metal bond. A wider search can still find lower ones. A sputtered or ALD film isn't made so, and its structure may differ.", "known_errors": "Against PySCF's r²SCAN with all electrons in 11 small molecules, the gradients at In, Ga and Zn were on average 10 to 12% too small with the usual potentials, and 2 to 4% with semicore ones, which free the next s and p shells. With either they were about 4% too small at O, and 3% too large at H. In four cells of amorphous InGaZnO₄, semicore potentials raised In's by 10%, Ga's by 9% and Zn's by 4%. No value here is corrected for that. In five defects' cells with the usual potentials, a cutoff of 600 eV or four k-points moved an element's in r²SCAN by under 1% on average. No larger cell was tried, and no second code has repeated a film.", "lab_check": "Against seven measured couplings of Zn, Ga and O in crystalline oxides and hydroxides, r²SCAN's median miss was 20%, which misses our bar of 15%, LAK's 20% and HSE06's 18%. r²SCAN's were 20 to 26% too small at three Ga, 43% at the one Zn, and up to 17% too large at three O. With semicore potentials, which we tried afterwards, its median miss was 18%. We found none at In or H, or in a film.", "series": "Quadrupole couplings: oxygen vacancies in amorphous InGaZnO₄", "cell": {"name": "cell 7, site 124", "atoms_with_no_defect": "In24 Ga24 Zn24 O96", "side_Å": 12.85, "film's_density_g/cm³": 5.84}, "charge": "0", "metals_about_the_vacant_site_in_the_perfect_film": "InGaZn2", "atoms_within_4_Å_of_the_defect_or_described_below,_by_their_numbers_in_this_cell,_xyz_in_Å": "the vacant site: 0.00 0.00 0.00; Ga 36: 0.87 0.96 -0.79; Zn 64: -1.01 0.90 1.09; In 16: -1.23 -1.28 -1.52; O 110: 2.50 0.36 -0.19; Zn 60: 2.02 -0.47 1.54; O 91: 1.43 -2.21 0.65; O 123: -2.08 1.96 -0.25; O 111: 0.89 1.02 -2.67; O 73: -2.95 -0.75 -0.33; O 80: 0.80 2.92 -0.63; O 89: -2.02 -0.24 2.44; O 151: 0.54 -1.84 -2.57; O 116: -1.93 0.47 -2.60; O 81: -1.17 -3.05 -0.27; Zn 65: 2.10 -2.23 -1.23; O 155: 1.98 1.39 2.34; O 133: -0.69 2.46 2.28; Zn 63: 0.95 3.02 1.50; Ga 34: 0.02 -3.35 1.07; Ga 25: -3.27 0.84 -1.25; O 154: 0.95 -0.89 3.53; In 18: -2.90 -1.99 1.34; Zn 56: -1.08 3.47 -1.17; Ga 43: 0.99 -0.44 -3.78; O 160: -1.07 -2.92 2.49; Zn 69: -0.93 -1.28 3.67", "about_this_form": ["In r²SCAN this form's highest filled level lies 0.3 to 0.7 eV under the conduction edge. "], "nuclei": [{"nucleus": "¹⁷O of atom 110", "is": "the most changed O within 4 Å", "neighbours_(and_how_many_O_each_metal_has)": "Ga at 1.84 Å (3 O), Zn at 1.95 Å (5 O), Zn at 1.98 Å (5 O)", "from_the_defect_Å": 2.53, "in_the_perfect_film": "Ga at 1.83 Å (4 O), Zn at 1.94 Å (5 O), Zn at 2.05 Å (6 O), In at 2.61 Å (6 O)", "moved_from_there_Å": 0.41, "in_the_perfect_film_in_r²SCAN": {"C_Q_MHz": -3.68, "η": 0.75}, "C_Q_MHz": {"r²SCAN": -3.73, "LAK": -3.53, "HSE06": -3.81}, "η": {"r²SCAN": 0.85, "LAK": 0.84, "HSE06": 0.86}}, {"nucleus": "⁷¹Ga of atom 36", "is": "a metal with a share of the trapped electrons", "neighbours": "O at 1.84, 1.88 and 1.96 Å; nearest metal Zn at 2.66 Å", "from_the_defect_Å": 1.52, "in_the_perfect_film": "O at 1.83, 1.84, 1.87 and 1.90 Å; nearest metal Zn at 2.89 Å", "moved_from_there_Å": 0.38, "s_electrons_gained_in_r²SCAN": 0.08, "in_the_perfect_film_in_r²SCAN": {"C_Q_MHz": -14.4, "η": 0.62}, "C_Q_MHz": {"r²SCAN": 16.2, "LAK": 16.9, "HSE06": 17.3}, "η": {"r²SCAN": 0.21, "LAK": 0.17, "HSE06": 0.2}}], "other_atoms_within_4_Å": {"columns": "the atom (and its neighbours), its distance from the defect in Å, C_Q in MHz in the perfect film in r²SCAN, the same here in r²SCAN, LAK and HSE06, and η here in r²SCAN", "rows": ["Zn 64 (3 O, was 4 O) 1.73 20.6 11.6 12.0 11.8 0.70", "In 16 (5 O, was 6 O) 2.34 90 190 184 197 0.42", "Zn 60 (5 O, was 6 O) 2.58 21.2 22.9 23.3 23.0 0.37", "O 91 (GaZn3) 2.71 -2.74 -2.19 -2.13 -2.28 0.81", "O 123 (InGaZn2) 2.87 1.77 1.18 1.26 1.14 0.52", "O 111 (Ga2Zn) 3.00 6.10 6.04 5.68 6.23 0.45", "O 73 (In2GaZn) 3.06 -2.95 2.71 2.57 2.84 0.86", "O 80 (InGaZn2) 3.09 1.75 2.35 2.26 2.39 0.23", "O 89 (In2Zn2) 3.18 1.84 -2.03 -1.94 -2.07 0.96", "O 151 (In2GaZn) 3.20 -1.64 1.31 -1.25 1.42 0.97", "O 116 (In2Ga) 3.27 4.33 4.59 4.35 4.69 0.20", "O 81 (In2Ga2) 3.27 3.33 3.50 3.29 3.63 0.08", "Zn 65 (4 O) 3.30 17.6 17.6 18.0 17.8 0.48", "O 155 (InZn3) 3.37 1.25 -1.81 -1.68 -2.01 0.95", "O 133 (InZn2) 3.42 5.78 5.75 5.45 5.98 0.75", "Zn 63 (4 O, was 5 O) 3.50 -27.5 -29.1 -29.5 -30.4 0.83", "Ga 34 (4 O) 3.51 -12.6 -12.4 -12.3 -12.9 0.82", "Ga 25 (5 O) 3.60 14.5 15.4 15.4 15.9 0.55", "O 154 (GaZn3) 3.76 2.15 2.26 2.10 2.40 0.57", "In 18 (7 O) 3.76 269 263 262 275 0.51", "Zn 56 (4 O) 3.82 23.5 22.7 23.2 23.0 0.56", "Ga 43 (4 O) 3.93 9.4 -12.1 -12.2 -12.6 0.95", "O 160 (In2GaZn) 3.99 -2.62 -2.54 -2.36 -2.66 0.88", "Zn 69 (4 O) 3.99 17.4 17.5 18.0 18.0 0.77"]}, "run_times": ["r²SCAN ground state, with core levels and field gradients, in VASP, 2 runs (167 to 168 atoms): 541 to 954 s each on 16 vCPUs (AMD EPYC).", "LAK ground state, with core levels and field gradients, in VASP (167 atoms): 845 s on 16 vCPUs (AMD EPYC).", "HSE06 ground state, with core levels and field gradients, in VASP (167 atoms): 3,520 s on 16 vCPUs (Intel Xeon)."]}